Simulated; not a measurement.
{"formula": "Ti2Mn", "space_group": "Cmcm", "property": "magnetocrystalline anisotropy and orbital moments", "method": {"name": "r²SCAN with spin–orbit coupling, in the projected form, by second variation, summed by tetrahedra", "program": "dft", "known_error": "On 20 ferromagnetic metals in our tests, given their measured structures and orders, it had the measured easy direction for 16 and the anisotropy constant within a factor of two for 10, but another order can reverse its sign. r²SCAN has no unique form for spins that can tilt. On 60 random magnets with small cells, in the DFT code but with smearing, older PAW data and coarser k-meshes, the spin–orbit part in its multicollinear form, which we trust less, differed from the projected form's by a median of 21%, and had the other sign for 6. In the projected form, second variation came within 10% of self-consistent runs for 56 of the 58 of those that had both."}, "notes": ["The anisotropy is for 0 K, and includes the dipolar energy. We haven't tested the orbital moments against measurements.", "An element's sites are numbered as they come in the structure."], "caution": "The crystal's structure or ground state is in some doubt; see the notes after the results.", "values": {"anisotropy_constant_MJ_per_m3": 0.036, "anisotropy_energy_meV_per_magnetic_atom": 0.0098, "easy_axis": "c", "hard_axis": "b", "direction_is_clear_of_the_k_point_error": true, "orbital_moments_μB": {"spins along c": {"Ti1": -0.005, "Ti2": -0.003, "Mn": 0.005}, "spins along a": {"Ti1": -0.005, "Ti2": -0.002, "Mn": 0.007}}}, "structure": {"cell": {"a": 3.022, "b": 13, "c": 4.443}, "sites": [["Ti", "4c", 0, 0.0747, 0.25], ["Ti", "4c", 0, 0.775, 0.25], ["Mn", "4c", 0, 0.4223, 0.25]], "relaxed_in": "r²SCAN", "starting_structure": "a calculated one from the Open Quantum Materials Database"}, "ground_state": {"method": "r²SCAN", "program": "dft", "energy_above_hull_meV_per_atom": 19, "magnetic_order": "antiferromagnetic", "kind_of_order_is_decided_in_this_method": false}, "notes_on_the_results": {"notes": ["In the calculated order, spins are parallel out to 4.44 Å, and opposed in all of the Mn–Mn pairs at 5.22 Å and in none at 5.37 Å. The real crystal's pattern can be another.", "Spin–orbit coupling is added to the collinear state by second variation. In r²SCAN the spin moments within atomic spheres are Ti1 ±0.31, Ti2 ±0.19, Mn ±0.77 μB. The magnetic atoms are taken to be those of Mn.", "The easiest direction is c. Spins along a cost 0.0098 meV per magnetic atom more, and along b, the hardest, 0.0141. The barrier between the first two is K = 0.0359 MJ/m³, to within about 0.0162 from the k-points and how they are summed.", "In meV per magnetic atom, the energy along a less that along c is made of +0.0101 from spin–orbit coupling in second variation with smearing, +0.0001 from removing the smearing and −0.0004 from the dipolar fields between the atoms (without a sample's shape). Half the change in each element's spin–orbit energy is Ti +0.0014, Mn +0.0087. That splits what two elements cause together equally between them, and would add up to the first part if second order were exact.", "Orbital moments are means over a site's atoms, projected on orthogonalised (Löwdin) atomic orbitals, in second variation, and positive where parallel to the atom's spin.", "The dipolar part is summed over the spin density of the run without spin–orbit coupling. It leaves out each atom's field on itself, taking an atom to be all the points that lie nearest to it. With touching spheres as the atoms, it would be −0.0002 meV per magnetic atom, in place of −0.0004.", "In its projected form, r²SCAN sees the spin density only along the direction that is being tested, so a tilt of the spins away from that direction has no exchange field.", "The finest k-mesh has 2,352 points. The directions' energies are summed on it by tetrahedra, which have no smearing but converge more slowly with the k-mesh. The density, the spin and orbital moments and the elements' shares have a Gaussian smearing of 0.1 eV. The PAW data and the cutoff, of 528 eV, are the defaults of the DFT code.", "The remaining notes are on the crystal's structure and ground state.", "DFT often gives a metal weak moments that the real one lacks, so this one's may not be real."]}, "run_times": {"this_property": ["r²SCAN single point (12 atoms, 294 k-points, spin-polarised): 13 s on 8 vCPUs (Intel Xeon).", "NumPy and SciPy, dipolar sum over the spin density: 2 s on 8 vCPUs (Intel Xeon).", "r²SCAN single point with force-theorem magnetic anisotropy, continued from the converged state (12 atoms, 294 k-points, 2,352-point k-mesh for the non-self-consistent bands, spin-polarised): 2.5 min on 8 vCPUs (Intel Xeon).", "Together these used 22 vCPU-minutes."]}}